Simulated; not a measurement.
{"formula": "AgInSeS", "space_group": "Cc", "property": "vacancy", "of": {"defect": "Se vacancy", "charge": 0}, "method": {"name": "r²SCAN+rVV10 supercell, relaxed in a fixed cell", "program": "dft", "known_error": "In 25 pure metals the vacancy's energy was 0.3 eV from the measured one on average and up to 1.1 eV off, and five vacancies other than O's in compounds with a gap were 0.2 to 1.1 eV too low; no alloy or metallic compound was checked, and of magnetic compounds only two oxides, whose O vacancies were 0.3 and 0.9 eV too high."}, "notes": ["It is in a supercell of 64 atoms that repeats every 12.0 Å.", "In the compound the chemical potential of Se is at most its element's, and wherever it is lower, the vacancy costs less by as much.", "Only the neutral defect was calculated, though in a crystal with a gap a charged one may cost less.", "The remaining notes are on the crystal's structure and ground state.", "r²SCAN+rVV10 puts Cu's and Ag's filled d levels too high, so such a compound's gap is typically 0.6 to 1.1 eV too narrow, and can close."], "values": {"formation_energy_with_its_atom_put_in_its_element_eV": 2.09, "the_same_with_no_atom_moved_eV": 3.24, "element_as": "trigonal Se (space group P3_121)", "change_of_net_moment_muB": 0.0}, "structure": {"cell": {"a": 8.453, "b": 8.481, "c": 7.111, "beta": 126.01}, "sites": [["Ag", "4a", 0, 0.1519, 0], ["In", "4a", 0.0113, 0.3753, 0.504], ["Se", "4a", 0.1328, 0.1187, 0.746], ["S", "4a", 0.1329, 0.3884, 0.2602]], "relaxed_in": "r²SCAN+rVV10", "starting_structure": "a calculated one from the Open Quantum Materials Database"}, "ground_state": {"method": "r²SCAN+rVV10", "program": "dft", "energy_above_hull_meV_per_atom": 5, "magnetic_order": "none"}, "notes_on_the_results": {"notes": ["Relaxing moves the nearest atoms: 2 In by 0.44 Å inwards on average; 2 Ag by 0.97 to 1.14 Å inwards. The distances that shorten by 0.4 Å or more, to under 3.6 Å, are 1 Ag–Ag from 4.39 to 2.78 Å, 1 Ag–In from 4.05 to 2.99 Å, 2 Ag–In from 4.32 to 3.03 Å, 1 Ag–In from 4.47 to 3.06 Å and 1 In–In from 4.17 to 3.57 Å.", "The crystal's gap in r²SCAN+rVV10 is 0.61 eV, and the vacancy leaves no level deep in it, and no free electrons or holes. Its filled levels lie in the valence band or near it, so any electrons that it frees lie that low, which doesn't rule out a deep donor.", "A learned potential (PET-OMat) gave DFT its first guess. It also pushed the atoms around this vacancy to look for other minima, and the lowest that it reached in that way led DFT to the form that counts. Such a search can miss a still lower one. Also relaxed: the same site from its first guess, 0.10 eV higher (its largest move is In's 0.61 Å and its shortest new contact is In–In at 2.97 Å)."]}, "run_times": {"this_property": ["The learned potential PET-OMat, relaxations of a supercell with a vacancy (63 atoms, 1 defect position): 44 s on 16 vCPUs (AMD EPYC).", "r²SCAN+rVV10 relaxation in a fixed cell, 4 runs (9 k-points): from 76 s (63 atoms, 6 steps) to 88 s (63 atoms, 8 steps) on 16 vCPUs (AMD EPYC), summing to 5.5 min.", "r²SCAN+rVV10 single point, 9 runs (63 atoms): from 39 s (9 k-points) to 2.1 min (32 k-points) on 16 vCPUs (AMD EPYC), summing to 12 min.", "r²SCAN+rVV10 single point (8 atoms, 72 k-points): 10 s on 4 vCPUs (AMD EPYC).", "Together these used 4.9 vCPU-hours.", "Its runs, timed or not, include those on the perfect crystal, but not any shared ones behind its element's energy."]}}